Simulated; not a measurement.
{"subject": "A step of wet etching: the Hf–N bond of Hf(OH)₃–NH₂, attacked in water by HF₂⁻, with 3 further water molecules", "context": "The cluster is a free molecule that stands for one site of the oxidised surface of a nitride of Hf, with no lattice to hold it. A metal starts with at most four neighbours here, fewer than it has in many solids, and so may react far more easily than its film. Its levels include its uptake of water, which is taken to be fast, so they aren't like for like with a nonmetal's. It can take up only the case's own few waters, which it shares with any second metal, so it may still have too few. The etchant is met in buffered and dilute HF. Clusters and etchants are crossed systematically, so this needn't be a workable etch, and one step's rate isn't a film's etch rate.", "cluster_smiles": "[OH][Hf:1]([OH])([OH])[NH2:2]", "etchant_smiles": "[F-:3].F", "numbered_atoms": "1 is the centre, 2 leaves it, and 3 or an atom like it attacks. Protons on N, O, S and halogens are free to move, so the names are of the starting forms.", "total_charge": -1, "method": {"search": "A learned potential (OrbMol-v2), with a correction for the solvent that we fitted to DFT, searched at random for the complexes, intermediates and saddles, with protons passing directly or by way of the other molecules. It kept only paths on which the named etchant breaks the named bond, though a water may bind the centre too, and which leave the cluster's other bonds whole. So an attack by another of the molecules, on another bond or on a capping group may be faster. Most of that search ran on a quicker network that we taught to copy the potential, which then refined the lowest. A second search tried more of the waters on each metal, and other ways of sharing them and their protons, at the minima and saddles of the likelier paths, and a third did so again at those that then seemed to decide the barrier. DFT converged those that seemed clearly lower, and ωB97M-V chose among them. B3LYP-D4 binds each of a metal's ligands about 10 kJ/mol more weakly than ωB97M-V. That, and its liking for H₃O⁺, were then allowed for in choosing those forms, the paths and the side wells. All structures are closed shells, so no path by way of radicals, or of the solid's own electrons and holes, was searched.", "structures_and_vibrations": "B3LYP-D4 in PySCF, in a C-PCM continuum of water with SMD's radii (but at least 2 Å for metals), then converged the lowest candidates, followed each saddle downhill to both its ends by relaxations in short steps, and gave the vibrations, by differences of its forces. Its basis is def2-SVP on H to F, and def2-TZVP on heavier atoms without the main groups' f functions, with diffuse functions on N, chalcogens and halogens. Every structure, vibration and energy here is from DFT or beyond. ", "energies": "Final energies are single points by PySCF, in the def2-TZVPD basis with density fitting, in SMD's continuum of water at 25 °C, with SMD18's radii for Br and I and at least 2 Å for each metal. Elements past Kr have def2's scalar-relativistic core potentials, and there is no other relativity, no spin–orbit coupling and no counterpoise correction. The second continuum is C-PCM, with 1.2 times the van der Waals radii (1.32 Å for H, and at least 2.4 Å for metals) and no surface tensions. The values in a vacuum are on the same structures. There most ions with two or more negative charges don't bind their last electrons, which only the basis holds in. CCSD(T) is a composite estimate of its basis limit in a vacuum, with ωB97M-V's solvation energy added: Hartree–Fock in quadruple zeta, MP2's correlation extrapolated from triple and quadruple zeta (both by PySCF), and Psi4's DLPNO-CCSD(T) less its local MP2 in triple zeta, with its normal cut-offs, but for a tight one on pairs and looser ones on triples. The bases are jun-cc-pV(n+d)Z for H, B to F and Al to Cl, cc-pwCVnZ for the d block, and aug-cc-pwCVnZ less its highest diffuse shell for the heavier p block, with core potentials from Cu on. The d block's outer cores and the heavier p block's d shells are correlated, and other cores are frozen. On 14 small reactions of ours, the local approximation was 0.014 eV (0.6% of their mean size) from canonical CCSD(T) on average, and at most 0.04 eV (3%), and bound every complex a little too weakly.", "charges_and_bond_orders": "Charges, Wiberg's bond orders (both in intrinsic atomic orbitals) and frontier levels are ωB97M-V's in SMD. Atoms are numbered by their lines in that point's own structure, and angles are in degrees.", "free_energies": "A free energy adds to each method's energy the zero-point and thermal terms of a rigid rotor and harmonic oscillator, with Grimme's free-rotor entropy for soft modes, at 1 mol/L. Each state is the lowest arrangement that was found for it, with no symmetry number or entropy of conformers, so values are for one bond. Changes of conformer and of hydrogen bonds, the moves of protons away from an intermediate's centre or within the reactants' and products' complexes, and a metal's uptake of water are all taken to be fast.", "barriers_and_rates": "The barrier is the largest rise in free energy along the path, from the separate reactants, their complex, or any intermediate that is reached before that rise's top. B3LYP-D4, with estimated thermal terms, judges which minima off the path are so reached. But where such a minimum seemed deep enough to raise the barrier, and its way in lay within about 30 kJ/mol of that top, ωB97M-V at 25 °C settles it for all methods. Every method's barrier is along the path that is lowest by ωB97M-V, which needn't be its own lowest. Rates are Eyring's, with no tunnelling or recrossing. The continuum is that of pure water at 25 °C at every temperature, which is a rough stand-in for a hot or concentrated bath, and its own entropy is counted in the energy. Bringing molecules together costs a gas's entropy here, so a barrier from the separate reactants probably grows too fast with temperature, by roughly 15 kJ/mol in 100 K, and these rates give no reliable activation energy."}, "known_errors": "These calculations missed their check against measurements, in every method. On 31 measured rates of molecules in water, ωB97M-V's barriers are 13 kJ/mol (17%) off on average, which is over a hundredfold in rate. It orders 49 of 53 clearly different pairs of molecules' rates rightly, but its differences are about as far off as the measured ones are large. Against 19 etch rates of Si, Ge and their compounds, each taken as one site's barrier, it's 27 kJ/mol (30%) off, and orders only 16 of 21 clear pairs rightly, so it doesn't predict selectivities. Its 22 activation energies are 30 kJ/mol (51%) too low on average. No molecule tested an oxidation, fluoride's attack on Si, or any bond of Si or Ge but Si–O, and nothing tested HfO₂, ZrO₂, a low-k film or any III–V compound but AlN. For metals, ωB97M-V's barriers are 15 kJ/mol (29%) too low on average for eight exchanges on dissolved Al and Ga. Against nine etch rates of metals' oxides they are 44 (54%) too low, and order only 8 of 14 clear pairs rightly. In our own tests, three new searches in place of the one, with an earlier and less thorough way of following them up, moved 102 barriers by 4 kJ/mol (6%) on average, 13 of them by over 10, and by at most 26. Converging and vibrating the structures again in a triple-zeta basis on every atom moved 21 smaller cases' barriers by 1.2 kJ/mol (1.4%) on average, and by at most 4. The forces leave out the grid's response. Adding it, on a finer grid, moved 34 structures' free energies by 0.3 kJ/mol on average (0.4% of a typical barrier), and by at most 3.", "separate_reactants": {"about": "The zero of every level is the cluster alone at 1 mol/L, and the etchant together with its waters at 1 mol/L, each in the continuum. Its metal has taken up no more water there, so the other levels include any that it then binds. The etchant's waters are arranged as in a further search, for forms with fewer hydrogen bonds, whose softer vibrations lower the free energy. ", "cluster": {"centre": "Hf2", "centre's_charge": 1.83, "centre's_neighbours": [{"atoms": "Hf2–N1", "group": "NH₂, which leaves", "length_ang": 2.054, "bond_order": 0.94, "charge": -1.02, "hydrogen_bonds_accepted": 0}, {"atoms": "Hf2–O3", "group": "OH", "length_ang": 1.99, "bond_order": 0.88, "charge": -0.87, "hydrogen_bonds_accepted": 0, "angle_from_the_leaving_atom": 107}, {"atoms": "Hf2–O4", "group": "OH", "length_ang": 1.997, "bond_order": 0.85, "charge": -0.88, "hydrogen_bonds_accepted": 0, "angle_from_the_leaving_atom": 110}, {"atoms": "Hf2–O5", "group": "OH", "length_ang": 1.996, "bond_order": 0.87, "charge": -0.88, "hydrogen_bonds_accepted": 0, "angle_from_the_leaving_atom": 108}], "highest_filled_eV": -9.414, "lowest_empty_eV": 0.663}, "etchant_with_its_waters": {"molecules": "HF₂⁻ + 3 H₂O", "highest_filled_eV": -11.33, "imaginary_modes_counted_as_real_per_cm": ["52i"]}}, "mechanism": "binding first: the metal takes a new group, beside its waters or in place of one, and the bond breaks afterwards", "lowest_path_found": [{"point": "the reactants' complex", "molecules": "HfH₁₀NO₅⁺ + 2 F⁻ + H₂O", "free_energy_at_25_C_kJ_per_mol": {"ωB97M-V": -102.7, "PBE0-D3(BJ)": -91.5, "r²SCAN-D4": -110.0, "LC-ωPBE-D3(BJ)": -102.6, "ωB97M-V in C-PCM": -120.2}, "energy_without_thermal_terms_by_ωB97M-V_kJ_per_mol": -198.9, "centre": "Hf2", "centre's_charge": 1.72, "centre's_neighbours": [{"atoms": "Hf2–N5", "group": "NH₃, which leaves", "length_ang": 2.379, "bond_order": 0.34, "charge": -0.81, "hydrogen_bonds_accepted": 0}, {"atoms": "Hf2–O1", "group": "OH", "length_ang": 2.018, "bond_order": 0.84, "charge": -0.87, "hydrogen_bonds_accepted": 0, "angle_from_the_leaving_atom": 167}, {"atoms": "Hf2–O3", "group": "OH", "length_ang": 2.008, "bond_order": 0.86, "charge": -0.86, "hydrogen_bonds_accepted": 0, "angle_from_the_leaving_atom": 91}, {"atoms": "Hf2–O4", "group": "OH", "length_ang": 2.008, "bond_order": 0.85, "charge": -0.86, "hydrogen_bonds_accepted": 0, "angle_from_the_leaving_atom": 86}, {"atoms": "Hf2–O9", "group": "OH₂", "length_ang": 2.279, "bond_order": 0.35, "charge": -0.74, "hydrogen_bonds_accepted": 0, "angle_from_the_leaving_atom": 79}, {"atoms": "Hf2–O10", "group": "OH₂", "length_ang": 2.241, "bond_order": 0.39, "charge": -0.76, "hydrogen_bonds_accepted": 0, "angle_from_the_leaving_atom": 79}]}, {"point": "saddle 1", "what": "Between the two ends of its descents, Hf2–F6 forms.", "unstable_mode_per_cm": "125i", "that_mode_mostly_changes": ["Hf2–F6"], "free_energy_at_25_C_kJ_per_mol": {"ωB97M-V": -69.8, "PBE0-D3(BJ)": -54.5, "r²SCAN-D4": -78.5, "LC-ωPBE-D3(BJ)": -66.2, "ωB97M-V in C-PCM": -84.1}, "energy_without_thermal_terms_by_ωB97M-V_kJ_per_mol": -176.8, "centre": "Hf2", "centre's_charge": 1.72, "centre's_neighbours": [{"atoms": "Hf2–N5", "group": "NH₃, which leaves", "length_ang": 2.409, "bond_order": 0.33, "charge": -0.8, "hydrogen_bonds_accepted": 0}, {"atoms": "Hf2–O1", "group": "OH", "length_ang": 2.037, "bond_order": 0.78, "charge": -0.91, "hydrogen_bonds_accepted": 0, "angle_from_the_leaving_atom": 157}, {"atoms": "Hf2–O3", "group": "OH", "length_ang": 2.009, "bond_order": 0.88, "charge": -0.85, "hydrogen_bonds_accepted": 0, "angle_from_the_leaving_atom": 79}, {"atoms": "Hf2–O4", "group": "OH", "length_ang": 2.015, "bond_order": 0.83, "charge": -0.88, "hydrogen_bonds_accepted": 0, "angle_from_the_leaving_atom": 97}, {"atoms": "Hf2–F6", "group": "F", "length_ang": 2.853, "bond_order": 0.11, "charge": -0.72, "hydrogen_bonds_accepted": 3, "angle_from_the_leaving_atom": 130}, {"atoms": "Hf2–O9", "group": "OH₂", "length_ang": 2.27, "bond_order": 0.36, "charge": -0.74, "hydrogen_bonds_accepted": 0, "angle_from_the_leaving_atom": 77}, {"atoms": "Hf2–O10", "group": "OH₂", "length_ang": 2.293, "bond_order": 0.34, "charge": -0.76, "hydrogen_bonds_accepted": 0, "angle_from_the_leaving_atom": 74}]}, {"point": "intermediate 1", "what": "an intermediate with the bond whole, and a new group other than water on the metal", "molecules": "HfH₈NO₄F + F⁻ + 2 H₂O", "free_energy_at_25_C_kJ_per_mol": {"ωB97M-V": -143.0, "PBE0-D3(BJ)": -128.5, "r²SCAN-D4": -146.2, "LC-ωPBE-D3(BJ)": -141.5, "ωB97M-V in C-PCM": -165.9}, "energy_without_thermal_terms_by_ωB97M-V_kJ_per_mol": -235.5, "centre": "Hf2", "centre's_charge": 1.74, "centre's_neighbours": [{"atoms": "Hf2–N5", "group": "NH₃, which leaves", "length_ang": 2.411, "bond_order": 0.32, "charge": -0.8, "hydrogen_bonds_accepted": 0}, {"atoms": "Hf2–O1", "group": "OH", "length_ang": 2.043, "bond_order": 0.75, "charge": -0.85, "hydrogen_bonds_accepted": 1, "angle_from_the_leaving_atom": 172}, {"atoms": "Hf2–O3", "group": "OH", "length_ang": 2.048, "bond_order": 0.72, "charge": -0.88, "hydrogen_bonds_accepted": 1, "angle_from_the_leaving_atom": 83}, {"atoms": "Hf2–O4", "group": "OH", "length_ang": 2.017, "bond_order": 0.83, "charge": -0.88, "hydrogen_bonds_accepted": 0, "angle_from_the_leaving_atom": 89}, {"atoms": "Hf2–F6", "group": "F", "length_ang": 2.026, "bond_order": 0.61, "charge": -0.62, "hydrogen_bonds_accepted": 0, "angle_from_the_leaving_atom": 81}, {"atoms": "Hf2–O10", "group": "OH₂", "length_ang": 2.269, "bond_order": 0.36, "charge": -0.74, "hydrogen_bonds_accepted": 0, "angle_from_the_leaving_atom": 83}]}, {"point": "saddle 2", "what": "Between the two ends of its descents, Hf2–F7 forms.", "unstable_mode_per_cm": "108i", "that_mode_mostly_changes": ["Hf2–F7"], "free_energy_at_25_C_kJ_per_mol": {"ωB97M-V": -113.9, "PBE0-D3(BJ)": -93.9, "r²SCAN-D4": -117.8, "LC-ωPBE-D3(BJ)": -106.7, "ωB97M-V in C-PCM": -133.1}, "energy_without_thermal_terms_by_ωB97M-V_kJ_per_mol": -215.8, "centre": "Hf2", "centre's_charge": 1.71, "centre's_neighbours": [{"atoms": "Hf2–N5", "group": "NH₃, which leaves", "length_ang": 2.38, "bond_order": 0.34, "charge": -0.8, "hydrogen_bonds_accepted": 0}, {"atoms": "Hf2–O1", "group": "OH", "length_ang": 2.034, "bond_order": 0.77, "charge": -0.92, "hydrogen_bonds_accepted": 0, "angle_from_the_leaving_atom": 84}, {"atoms": "Hf2–O3", "group": "OH", "length_ang": 2.053, "bond_order": 0.76, "charge": -0.91, "hydrogen_bonds_accepted": 0, "angle_from_the_leaving_atom": 78}, {"atoms": "Hf2–O4", "group": "OH", "length_ang": 2.035, "bond_order": 0.76, "charge": -0.92, "hydrogen_bonds_accepted": 0, "angle_from_the_leaving_atom": 84}, {"atoms": "Hf2–F6", "group": "F", "length_ang": 2.027, "bond_order": 0.63, "charge": -0.61, "hydrogen_bonds_accepted": 0, "angle_from_the_leaving_atom": 161}, {"atoms": "Hf2–F7", "group": "F", "length_ang": 2.811, "bond_order": 0.12, "charge": -0.66, "hydrogen_bonds_accepted": 3, "angle_from_the_leaving_atom": 66}, {"atoms": "Hf2–O8", "group": "OH₂", "length_ang": 2.383, "bond_order": 0.27, "charge": -0.74, "hydrogen_bonds_accepted": 0, "angle_from_the_leaving_atom": 122}]}, {"point": "intermediate 2", "what": "an intermediate with the bond whole, and a new group other than water on the metal", "molecules": "HfH₆NO₃F₂⁻ + 3 H₂O", "free_energy_at_25_C_kJ_per_mol": {"ωB97M-V": -174.0, "PBE0-D3(BJ)": -158.3, "r²SCAN-D4": -175.5, "LC-ωPBE-D3(BJ)": -170.8, "ωB97M-V in C-PCM": -206.0}, "energy_without_thermal_terms_by_ωB97M-V_kJ_per_mol": -267.6, "centre": "Hf2", "centre's_charge": 1.75, "centre's_neighbours": [{"atoms": "Hf2–N5", "group": "NH₃, which leaves", "length_ang": 2.412, "bond_order": 0.32, "charge": -0.8, "hydrogen_bonds_accepted": 0}, {"atoms": "Hf2–O1", "group": "OH", "length_ang": 2.067, "bond_order": 0.68, "charge": -0.88, "hydrogen_bonds_accepted": 1, "angle_from_the_leaving_atom": 83}, {"atoms": "Hf2–O3", "group": "OH", "length_ang": 2.053, "bond_order": 0.73, "charge": -0.86, "hydrogen_bonds_accepted": 1, "angle_from_the_leaving_atom": 177}, {"atoms": "Hf2–O4", "group": "OH", "length_ang": 2.082, "bond_order": 0.66, "charge": -0.88, "hydrogen_bonds_accepted": 1, "angle_from_the_leaving_atom": 88}, {"atoms": "Hf2–F6", "group": "F", "length_ang": 2.038, "bond_order": 0.6, "charge": -0.63, "hydrogen_bonds_accepted": 0, "angle_from_the_leaving_atom": 83}, {"atoms": "Hf2–F7", "group": "F", "length_ang": 2.037, "bond_order": 0.59, "charge": -0.63, "hydrogen_bonds_accepted": 0, "angle_from_the_leaving_atom": 82}]}, {"point": "saddle 3", "what": "Between the two ends of its descents, Hf2–N5 breaks.", "unstable_mode_per_cm": "90i", "that_mode_mostly_changes": ["Hf2–N5"], "free_energy_at_25_C_kJ_per_mol": {"ωB97M-V": -121.0, "PBE0-D3(BJ)": -107.5, "r²SCAN-D4": -126.3, "LC-ωPBE-D3(BJ)": -114.9, "ωB97M-V in C-PCM": -141.1}, "energy_without_thermal_terms_by_ωB97M-V_kJ_per_mol": -217.6, "centre": "Hf2", "centre's_charge": 1.82, "centre's_neighbours": [{"atoms": "Hf2–N5", "group": "NH₃, which leaves", "length_ang": 3.205, "bond_order": 0.07, "charge": -0.84, "hydrogen_bonds_accepted": 1}, {"atoms": "Hf2–O1", "group": "OH", "length_ang": 2.078, "bond_order": 0.65, "charge": -0.86, "hydrogen_bonds_accepted": 2, "angle_from_the_leaving_atom": 99}, {"atoms": "Hf2–O3", "group": "OH", "length_ang": 1.994, "bond_order": 0.87, "charge": -0.86, "hydrogen_bonds_accepted": 0, "angle_from_the_leaving_atom": 161}, {"atoms": "Hf2–O4", "group": "OH", "length_ang": 2.056, "bond_order": 0.69, "charge": -0.89, "hydrogen_bonds_accepted": 1, "angle_from_the_leaving_atom": 76}, {"atoms": "Hf2–F6", "group": "F", "length_ang": 2.015, "bond_order": 0.62, "charge": -0.62, "hydrogen_bonds_accepted": 0, "angle_from_the_leaving_atom": 70}, {"atoms": "Hf2–F7", "group": "F", "length_ang": 2.033, "bond_order": 0.6, "charge": -0.61, "hydrogen_bonds_accepted": 0, "angle_from_the_leaving_atom": 67}]}, {"point": "the products' complex", "molecules": "HfH₄O₄F₂²⁻ + NH₄⁺ + 2 H₂O", "free_energy_at_25_C_kJ_per_mol": {"ωB97M-V": -164.6, "PBE0-D3(BJ)": -150.1, "r²SCAN-D4": -169.8, "LC-ωPBE-D3(BJ)": -162.8, "ωB97M-V in C-PCM": -194.2}, "energy_without_thermal_terms_by_ωB97M-V_kJ_per_mol": -258.5, "centre": "Hf2", "centre's_charge": 1.72, "centre's_neighbours": [{"atoms": "Hf2–N5", "group": "NH₄, which leaves", "length_ang": 4.024, "bond_order": 0, "charge": -0.63, "hydrogen_bonds_accepted": 0}, {"atoms": "Hf2–O1", "group": "OH", "length_ang": 2.108, "bond_order": 0.61, "charge": -0.91, "hydrogen_bonds_accepted": 1}, {"atoms": "Hf2–O3", "group": "OH", "length_ang": 2.086, "bond_order": 0.68, "charge": -0.95, "hydrogen_bonds_accepted": 0}, {"atoms": "Hf2–O4", "group": "OH", "length_ang": 2.126, "bond_order": 0.59, "charge": -0.9, "hydrogen_bonds_accepted": 1}, {"atoms": "Hf2–F6", "group": "F", "length_ang": 2.055, "bond_order": 0.57, "charge": -0.65, "hydrogen_bonds_accepted": 0}, {"atoms": "Hf2–F7", "group": "F", "length_ang": 2.049, "bond_order": 0.58, "charge": -0.64, "hydrogen_bonds_accepted": 0}, {"atoms": "Hf2–O10", "group": "OH", "length_ang": 2.108, "bond_order": 0.61, "charge": -0.9, "hydrogen_bonds_accepted": 1}]}], "barrier": {"at_25_C_kJ_per_mol": {"ωB97M-V": 53.0, "PBE0-D3(BJ)": 50.8, "r²SCAN-D4": 49.2, "LC-ωPBE-D3(BJ)": 56.0, "ωB97M-V in C-PCM": 64.9}, "range_over_the_methods_kJ_per_mol": 15.7, "that_range_as_percent_of_ωB97M-V's_barrier": 30, "by_ωB97M-V_it_runs": "from intermediate 2 to saddle 3", "its_parts_by_ωB97M-V_kJ_per_mol": {"energy_in_a_vacuum": 9.3, "the_continuum": 40.7, "zero_point_energy": 0.5, "thermal_enthalpy": -2.2, "minus_T_times_entropy": 4.7}, "the_same_rise_by_the_structures'_B3LYP-D4_kJ_per_mol": 50.8}, "rates": [{"celsius": 25, "barrier_by_ωB97M-V_kJ_per_mol": 53.0, "log10_of_the_rate_per_second_with_1_mol_per_L_of_etchant": {"ωB97M-V": 3.5, "PBE0-D3(BJ)": 3.9, "r²SCAN-D4": 4.2, "LC-ωPBE-D3(BJ)": 3.0, "ωB97M-V in C-PCM": 1.4}}, {"celsius": 80, "barrier_by_ωB97M-V_kJ_per_mol": 53.7, "log10_of_the_rate_per_second_with_1_mol_per_L_of_etchant": {"ωB97M-V": 4.9, "PBE0-D3(BJ)": 5.3, "r²SCAN-D4": 5.5, "LC-ωPBE-D3(BJ)": 4.5, "ωB97M-V in C-PCM": 3.2}}], "net_reaction": {"about": "That bond's reaction with the neutral reagent, between separate molecules in the continuum with no explicit water, each at 1 mol/L but for water, which is pure. Against eight measured equilibria, ωB97M-V's net reactions are 28 kJ/mol (109%) too favourable for the four in which HF replaces a borate's OH, and 6 (47%) off on average for the rest. Against the NBS tables (Wagman et al., J. Phys. Chem. Ref. Data 11, Suppl. 2, 1982), ωB97M-V in SMD hydrates a lone HF 14 kJ/mol (43%) too weakly, and a water 4 kJ/mol (16%) too strongly, which by itself makes the side with HF too high.", "smiles": "F + [NH2][Hf]([OH])([OH])[OH] >> N + [OH][Hf]([OH])([OH])[F]", "free_energy_at_25_C_kJ_per_mol": {"ωB97M-V": -125.4, "PBE0-D3(BJ)": -122.3, "r²SCAN-D4": -129.6, "LC-ωPBE-D3(BJ)": -128.9, "CCSD(T)": -124.9, "ωB97M-V in C-PCM": -118.0}, "energy_without_thermal_terms_by_ωB97M-V_kJ_per_mol": -128.9}, "other_saddles_or_held_points": {"about": "These are the structures' own B3LYP-D4 energies, with no thermal terms, above the reactants' complex. None is on the paths above.", "list": [{"between": ["the products' complex", "intermediate 1"], "is_a_saddle": true, "energy_kJ_per_mol": 12.8, "changing_bonds_ang": ["Hf–N 3.26"]}]}, "starts_in_the_search": 9573, "series": ["M(OH)₃–NH₂, in which what changes is the element M", "Hf(OH)₃–NH₂ with each etchant"], "structures_ang": {"the separate cluster": ["N 1.105 -0.225 -1.307", "Hf -0.264 0.081 0.194", "O -0.739 -1.718 0.900", "O 0.522 1.240 1.619", "O -1.797 1.097 -0.579", "H 1.235 0.368 -2.128", "H 1.769 -0.999 -1.350", "H -0.648 -2.032 1.810", "H 1.457 1.468 1.714", "H -2.638 0.719 -0.873"], "the reactants' complex": ["O 0.619 -2.993 0.119", "Hf 0.447 -1.188 -0.767", "O 2.327 -0.929 -1.424", "O -0.408 -1.762 -2.491", "N -0.126 1.027 -1.416", "F -1.153 0.035 2.475", "F 1.400 2.353 0.616", "O -0.947 2.663 1.860", "O -1.577 -0.958 0.255", "O 1.035 -0.052 1.073", "H -0.035 -3.451 0.664", "H 3.071 -0.589 -0.908", "H -0.785 -1.245 -3.214", "H 0.395 1.710 -0.842", "H -1.121 1.233 -1.296", "H 0.095 1.216 -2.397", "H -1.095 1.727 2.128", "H 1.268 0.940 0.914", "H -2.119 -1.760 0.295", "H -0.074 2.632 1.396", "H -1.519 -0.575 1.209", "H 0.302 -0.032 1.751"], "saddle 1": ["O -1.593 -1.925 -0.473", "Hf 0.245 -1.061 -0.327", "O 0.913 -2.799 0.429", "O 1.043 -1.309 -2.160", "N 2.265 -0.322 0.759", "F -1.681 0.413 -1.828", "F -0.389 2.342 1.316", "O -2.776 2.045 -0.007", "O -0.518 -0.113 1.590", "O 0.449 1.167 -0.824", "H -2.133 -1.310 -1.003", "H 1.795 -2.994 0.772", "H 1.085 -0.615 -2.832", "H 3.094 -0.625 0.240", "H 2.363 -0.703 1.704", "H 2.335 0.695 0.845", "H -2.448 1.424 -0.704", "H 0.222 1.754 -0.044", "H -0.494 0.915 1.597", "H -1.969 2.239 0.519", "H -1.424 -0.374 1.817", "H -0.384 1.155 -1.386"], "intermediate 1": ["O -1.014 -0.532 -1.705", "Hf -1.115 -0.214 0.311", "O 0.462 -1.420 0.812", "O -2.615 -1.483 0.768", "N -0.985 0.399 2.639", "F -2.380 1.370 0.310", "F 2.418 1.307 -1.309", "O 0.766 0.796 -3.354", "O 2.694 -1.302 -0.830", "O 0.392 1.466 0.082", "H -1.462 -1.268 -2.144", "H 0.837 -1.552 1.693", "H -2.494 -2.407 1.025", "H -1.807 0.930 2.940", "H -0.920 -0.413 3.259", "H -0.171 0.985 2.845", "H 1.446 1.021 -2.675", "H 0.088 0.309 -2.828", "H 2.671 -0.339 -1.048", "H 1.902 -1.414 -0.253", "H 1.257 1.406 -0.486", "H 0.030 2.355 -0.049"], "saddle 2": ["O -1.617 1.421 -0.611", "Hf -0.523 0.865 1.011", "O -2.028 0.546 2.370", "O 1.004 -0.131 1.915", "N -1.267 -1.320 0.429", "F -0.362 2.642 1.974", "F 0.859 -0.294 -1.145", "O 1.217 1.976 -0.178", "O -0.772 0.151 -3.127", "O 2.432 -1.946 0.108", "H -1.490 1.099 -1.520", "H -2.188 1.257 3.005", "H -0.113 -0.099 -2.426", "H -2.253 -1.354 0.158", "H 1.607 -0.757 1.478", "H -0.718 -1.630 -0.376", "H -1.137 -2.010 1.172", "H 1.386 1.185 -0.759", "H 2.022 2.104 0.348", "H -1.294 -0.650 -3.279", "H 1.882 -1.344 -0.460", "H 3.350 -1.710 -0.088"], "intermediate 2": ["O 1.416 -0.059 -0.540", "Hf -0.476 0.258 -1.310", "O -0.632 2.231 -0.763", "O -1.345 -0.485 0.429", "N -0.234 -2.017 -2.075", "F 0.257 0.693 -3.162", "F -2.293 0.063 -2.210", "O -0.365 -0.969 2.861", "O 0.311 2.898 1.747", "O 1.841 0.551 2.077", "H 2.043 -0.738 -0.823", "H -0.421 2.953 -1.371", "H -2.303 -0.613 0.474", "H 0.586 -2.146 -2.675", "H -0.132 -2.679 -1.301", "H -1.043 -2.327 -2.619", "H -0.191 -1.920 2.920", "H -0.748 -0.830 1.946", "H -0.052 2.692 0.852", "H 0.882 2.122 1.943", "H 1.755 0.334 1.112", "H 1.144 -0.010 2.488"], "saddle 3": ["O 1.219 1.259 0.299", "Hf -0.453 1.293 -0.935", "O -0.877 3.241 -0.871", "O -1.477 0.354 0.581", "N -0.519 -1.790 -1.806", "F 0.757 1.013 -2.521", "F -1.992 0.850 -2.186", "O -0.337 -1.493 2.232", "O 1.592 -1.538 0.134", "O 1.133 0.856 3.019", "H 2.051 1.647 -0.008", "H -0.405 3.847 -0.283", "H -2.389 0.078 0.415", "H -0.971 -2.588 -1.352", "H -1.273 -1.233 -2.214", "H 0.015 -2.166 -2.593", "H 0.399 -1.731 1.629", "H -0.837 -0.837 1.680", "H 1.643 -0.568 0.284", "H 0.877 -1.598 -0.547", "H 0.637 0.013 2.982", "H 1.207 1.091 2.061"], "the products' complex": ["O -0.653 1.585 0.268", "Hf -1.623 -0.159 0.946", "O -3.318 0.437 -0.113", "O 0.100 -0.614 2.106", "N 1.808 1.062 -0.766", "F -2.330 0.727 2.660", "F -2.649 -1.854 1.466", "O 2.564 -0.846 1.204", "O 0.631 -0.623 -2.770", "O -0.757 -1.280 -0.615", "H -1.142 2.207 -0.290", "H -3.411 1.318 -0.500", "H 0.132 -0.290 3.017", "H 2.431 1.854 -0.945", "H 1.585 0.562 -1.648", "H 2.246 0.390 -0.100", "H 0.884 1.381 -0.349", "H 1.625 -0.811 1.571", "H 2.665 -1.740 0.846", "H 0.055 -0.887 -1.989", "H 0.032 -0.178 -3.387", "H -0.875 -2.240 -0.612"]}, "run_times": ["search by a learned potential (OrbMol-v2) plus a model of solvation, 7 runs (10 to 22 atoms): 53 to 2,250 s each on 16 vCPUs (AMD EPYC, Intel Xeon).", "convergence of saddles, with the descents to their ends, by B3LYP-D4 in C-PCM water, in PySCF, 6 runs (22 atoms): 355 to 1,365 s each on 8 vCPUs (AMD EPYC).", "relaxation of the lowest candidates by B3LYP-D4 in C-PCM water, in PySCF, 4 runs (22 atoms): 214 to 504 s each on 8 vCPUs (AMD EPYC, Intel Xeon).", "vibrations by B3LYP-D4 in C-PCM water, in PySCF, 8 runs (22 atoms): 376 to 802 s each on 16 vCPUs (AMD EPYC, Intel Xeon).", "def2-TZVPD single points in PySCF, in four functionals in SMD water, and in ωB97M-V also in C-PCM and a vacuum, 17 runs (2 to 22 atoms): 11 to 1,032 s each on 4 vCPUs (AMD EPYC, Intel Xeon).", "search by a learned potential (OrbMol-v2) plus a model of solvation, 4 runs (2 to 10 atoms): 11 to 249 s each on 4 vCPUs (AMD EPYC).", "relaxation of the lowest candidates by B3LYP-D4 in C-PCM water, in PySCF, 9 runs (2 to 12 atoms): 12 to 279 s each on 4 vCPUs (AMD EPYC, Intel Xeon).", "vibrations by B3LYP-D4 in C-PCM water, in PySCF, 8 runs (2 to 12 atoms): 7 to 259 s each on 4 vCPUs (AMD EPYC, Intel Xeon)."]}